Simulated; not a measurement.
{"formula": "Ca3Ir2C", "space_group": "C2/c", "property": "surface energy and work function", "of": {"face": "(1 0 1)", "termination": "Ca, with Ir at 0.24 Å beneath it as cut"}, "method": {"name": "r²SCAN on a slab", "program": "dft", "known_error": "In our r²SCAN tests, work functions were 0.2 eV too low on average and up to 0.7 (37 faces of 16 crystals), and five elements' mean surface energies within 21% of measurement; compounds' are untested."}, "notes": ["The surface stress is rough: in our test on one face of a metal, it went from 0.8 to 1.9 N/m with the mesh and the thickness.", "The cut breaks 19.0 Ca–Ir (2.92 to 3.41 Å) and 3.8 Ca–C (2.67 Å) bonds per nm², besides 3.8 Ca–C (3.33 Å) contacts, for the two new faces together.", "The slab is bare and stoichiometric. A learned potential (PET-OMat) chose its cut and starting positions, from which r²SCAN relaxed it. A reconstruction may have been missed, and no other thickness was tried.", "The values leave out spin–orbit coupling."], "caution": "Some of these results are doubtful; see the notes after them.", "values": {"surface_energy_J_per_m2": 0.98, "work_function_eV": 3.01, "tensile_surface_stress_averaged_over_directions_N_per_m": 1.2, "outer_atoms_move_out_from_slab_middle_A": {"Ca": 0.12}}, "structure": {"cell": {"a": 8.985, "b": 8.305, "c": 7.052, "beta": 103.4}, "sites": [["Ca", "4e", 0, 0.1099, 0.25], ["Ca", "8f", 0.1728, 0.4304, 0.9812], ["Ir", "8f", 0.1664, 0.2281, 0.6305], ["C", "4e", 0, 0.7855, 0.25]], "relaxed_in": "r²SCAN", "starting_structure": "a calculated one from the Alexandria database", "slab": {"atoms": 60, "thickness_A": 12.2, "surface_cell": {"a": 8.3, "b": 12.64, "gamma": 90.0}}}, "ground_state": {"method": "r²SCAN", "program": "dft", "energy_above_hull_meV_per_atom": 0, "magnetic_order": "none"}, "notes_on_the_results": {"notes": ["The final run, on a finer mesh than the relaxation's, leaves forces of up to 0.10 eV/Å, so the moves are rough.", "Another cut of this face gives 0.98 J/m²."]}, "run_times": {"this_property": ["The learned potential PET-OMat, first guess at the structure, which DFT may not use (12 atoms): 9 s on 4 vCPUs (AMD EPYC).", "The learned potential PET-OMat, screening and relaxations of candidate slabs, 3 runs (at most 112 atoms): from 99 s (1 face) to 9.4 min (16 faces) on 16 vCPUs (AMD EPYC), summing to 13 min.", "r²SCAN relaxation in a fixed cell, 4 runs (cell with vacuum): from 80 s (60 atoms, 15 k-points, 7 steps) to 5.3 min (60 atoms, 15 k-points, 15 steps) on 16 vCPUs, summing to 9.7 min.", "r²SCAN single point, 7 runs: from 28 s (12 atoms, 945 k-points) to 2.2 min (60 atoms, 35 k-points, cell with vacuum) on 16 vCPUs, summing to 7.9 min.", "Together these used 8.2 vCPU-hours.", "These runs were for 4 cuts of its faces together."]}}